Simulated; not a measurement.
{"formula": "YPtAl3", "space_group": "I4mm", "property": "plasma frequency and Fermi velocity", "method": {"name": "r²SCAN", "program": "The DFT code and BoltzTraP2 26.3.1", "known_error": "In our tests on 28 metals, its plasma frequencies missed the measured ones by 13% in the median and were mostly too high, most of all in the magnets Fe and FeSn, at 1.7 and 2.6 times the measured."}, "notes": ["BoltzTraP2 interpolated the bands from 187 irreducible k-points. The sums over the Fermi surface are at 300 K, without spin–orbit coupling. The plasma frequency is Drude's, unscreened. All electrons are taken to have one mean free path λ, which isn't calculated. Correlations that make electrons heavier are left out."], "structure": {"cell": {"a": 4.207, "c": 10.759}, "sites": [["Y", "2a", 0, 0, 0], ["Pt", "2a", 0, 0, 0.3664], ["Al", "2a", 0, 0, 0.5896], ["Al", "4b", 0, 0.5, 0.2462]], "relaxed_in": "r²SCAN", "starting_structure": "a calculated one from the Alexandria database"}, "values": {"plasma_frequency_eV": 5.1, "rms_fermi_velocity_1e5_m_per_s": 6.81, "resistivity_times_mean_free_path_1e-16_ohm_m2": 13.3, "lowest_plasma_frequency_eV": 5.09, "highest_plasma_frequency_eV": 5.11, "resistivity_times_mean_free_path_along_best_axis_1e-16_ohm_m2": 13.2, "resistivity_times_mean_free_path_along_worst_axis_1e-16_ohm_m2": 13.4}, "ground_state": {"method": "r²SCAN", "program": "dft", "energy_above_hull_meV_per_atom": 55, "magnetic_order": "none"}, "notes_on_the_results": {"notes": ["The plasma frequency is 5.11 eV in the ab plane and 5.09 along c, with a root mean square of 5.10. On their own k-mesh, these sums have 0.41 states per eV and atom at the Fermi level.", "The resistivity times λ is 13.4 × 10⁻¹⁶ Ω m² in the ab plane and 13.2 along c, with a harmonic mean of 13.3."]}, "run_times": {"this_property": ["r²SCAN single point with band energies, 3 runs (5 atoms, 512 k-points): from 15 s (bands at 89 k-points) to 39 s (bands at 320 k-points) on 4 vCPUs (Intel Xeon), summing to 75 s.", "BoltzTraP2, band interpolation and Boltzmann transport, 2 runs (5 atoms, 3 bands): 7 s (89 irreducible k-points) and 8 s (187 irreducible k-points) on 4 vCPUs (Intel Xeon).", "Together these used 6.0 vCPU-minutes."]}}